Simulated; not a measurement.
{"formula": "C18H16BrNO4", "space_group": "P2_1", "property": "spin–orbit splittings at the band edges", "method": {"name": "r²SCAN with spin–orbit coupling", "program": "dft", "known_error": "In our tests on 11 semiconductors with no atom heavier than tellurium, r²SCAN's split-off energies were typically 5% under the measured ones (in Carrier and Wei, arXiv:cond-mat/0403409), while its gaps are usually too narrow, and its spin splittings have had only one test against measurement (Sakano et al., arXiv:1205.3005)."}, "notes": ["The bands, and so the gap, were made self-consistent with spin–orbit coupling, with no atom moved.", "Coordinates of k are in the reciprocal axes of the conventional cell.", "The remaining notes are on the crystal's structure and ground state.", "In a crystal of molecules, the gap in r²SCAN+rVV10 was typically 35 to 45% narrower than by G₀W₀ in our tests."], "structure": {"cell": {"a": 9.387, "b": 8.176, "c": 10.478, "beta": 94.74}, "sites": [["C", "2a", 0.0119, -0.0255, 0.2913], ["C", "2a", 0.0276, 0.5248, 0.8448], ["C", "2a", 0.0563, 0.5, 0.4958], ["C", "2a", 0.1008, 0.0753, 0.0842], ["C", "2a", 0.1527, 0.362, 0.1843], ["C", "2a", 0.1924, 0.2077, 0.1485], ["C", "2a", 0.2098, 0.9367, 0.0736], ["C", "2a", 0.259, 0.47, 0.2328], ["C", "2a", 0.2583, 0.1662, 0.6916], ["C", "2a", 0.3351, 0.155, 0.1607], ["C", "2a", 0.3176, 0.1681, 0.5739], ["C", "2a", 0.3294, 0.2413, 0.7972], ["C", "2a", 0.4002, 0.4189, 0.2474], ["C", "2a", 0.4396, 0.2612, 0.2129], ["C", "2a", 0.4484, 0.2451, 0.5639], ["C", "2a", 0.4689, 0.8976, 0.0942], ["C", "2a", 0.4601, 0.3192, 0.7871], ["C", "2a", 0.4803, 0.8204, 0.3301], ["H", "2a", 0.0488, -0.0532, 0.5282], ["H", "2a", 0.0295, 0.6877, 0.0417], ["H", "2a", 0.042, 0.4005, 0.1709], ["H", "2a", 0.079, 0.4201, 0.8949], ["H", "2a", 0.1396, 0.4113, 0.4799], ["H", "2a", 0.1041, 0.6252, 0.8491], ["H", "2a", 0.0717, 0.6109, 0.4413], ["H", "2a", 0.1572, 0.1059, 0.7026], ["H", "2a", 0.2324, 0.5938, 0.2592], ["H", "2a", 0.2634, 0.1086, 0.4909], ["H", "2a", 0.282, 0.2394, 0.8883], ["H", "2a", 0.3776, 0.8784, 0.339], ["H", "2a", 0.4321, 0.8028, 0.0256], ["H", "2a", 0.4825, 0.5008, 0.2873], ["H", "2a", 0.4547, 0.474, 0.9519], ["H", "2a", 0.4966, 0.2452, 0.4735], ["O", "2a", 0.0549, 0.1168, 0.9557], ["O", "2a", 0.072, 0.5471, 0.6289], ["O", "2a", 0.1077, 0.8796, 0.3238], ["O", "2a", 0.1842, 0.8001, 0.0301], ["N", "2a", 0.3426, 0.9938, 0.1133], ["Br", "2a", 0.3643, 0.7061, 0.7539]], "relaxed_in": "r²SCAN+rVV10", "starting_structure": "a measured one from the Crystallography Open Database"}, "values": {"r²SCAN_gap_without_the_coupling_eV": 3.73, "r²SCAN_gap_with_the_coupling_eV": 3.72, "valence_top_at": "near k = (0.5, 0.46, −0.5)", "conduction_bottom_at": "near k = (0, 0.37, 0)", "valence_spin_splitting_meV": 2, "conduction_spin_splitting_meV": 1}, "ground_state": {"method": "r²SCAN+rVV10", "program": "dft", "energy_above_hull_meV_per_atom": 239, "magnetic_order": "none"}, "notes_on_the_results": {"notes": ["Without the coupling, neither edge is a threefold level that lies clear of the other bands, so no split-off energy is given.", "Spins at the valence edge: the band's two branches lie 1.7 meV apart. The edge lies 0.032 Å⁻¹ from the zone-boundary point k = (0.5, 0.5, −0.5), where time reversal makes them meet, and 1.2 meV higher than the band there. At that point the level is fourfold, or nearly, so no one linear coefficient describes it. In the directions that were tried, a step of 0.004 Å⁻¹ parts the two levels nearest the gap as an α of up to 0.07 eV Å would, which doesn't count.", "Spins at the conduction edge: the band's two branches lie 1.0 meV apart. The edge lies 0.096 Å⁻¹ from the zone-boundary point k = (0, 0.5, 0), where time reversal makes them meet, and 14 meV lower than the band there. That is more than the splitting, so the edge has been moved by something else, and no linear coefficient describes it.", "The remaining notes are on the crystal's structure and ground state.", "Its volume ends 6% smaller than in the measured structure from which it began. The calculation leaves out thermal and zero-point expansion."]}, "run_times": {"this_property": ["r²SCAN single point, 2 runs (80 atoms): 8 s (18 k-points) and 23 s (54 k-points) on 16 vCPUs (AMD EPYC).", "r²SCAN single point with band energies, 2 runs (80 atoms, 18 k-points): 39 s (bands at 37 k-points) and 46 s (bands at 59 k-points) on 16 vCPUs (AMD EPYC).", "r²SCAN+SOC single point with band energies (80 atoms, 18 k-points, with a search for the band edges over many further k-points): 7.6 min on 16 vCPUs (Intel Xeon).", "Together these used 2.5 vCPU-hours."]}}